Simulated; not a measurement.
{"formula": "RaSrY4O8", "space_group": "Pmc2_1", "property": "electric field gradients and quadrupole couplings", "method": {"name": "r²SCAN", "program": "dft", "known_error": "In our tests on 74 crystals, 83 quadrupole couplings of various elements lay typically 10% from the measured ones, and within 25% four times in five, though small ones can be far off."}, "notes": ["The gradients are for atoms at rest. Vzz is the tensor's principal value of largest size. A coupling is the size of eQVzz/h, for the isotope's tabulated quadrupole moment Q (Stone, IAEA, INDC(NDS)-0833, 2021). A site's number counts its element's sites in the structure's order.", "We haven't compared a gradient at Ra with measurement, so the known error doesn't cover it.", "The values leave out spin–orbit coupling.", "The remaining notes are on the crystal's structure and ground state.", "Nearly all the compounds of Ra from which the hull is built are copies of like elements' compounds, so a missing competing phase is likelier than usual.", "The gap in r²SCAN is typically 20 to 30% too narrow, by our tests."], "caution": "Some of these results are doubtful; see the notes after them.", "values": {"sites": {"Ra": {"Vzz_1e21_V_per_m2": -29.8, "asymmetry": 0.75}, "Sr": {"Vzz_1e21_V_per_m2": 2.93, "asymmetry": 0.47, "isotope": "87Sr", "quadrupole_coupling_size_MHz": 21.6, "highest_NQR_line_MHz": 3.54}, "Y1": {"Vzz_1e21_V_per_m2": 7.52, "asymmetry": 0.54}, "Y2": {"Vzz_1e21_V_per_m2": -6.62, "asymmetry": 0.33}, "Y3": {"Vzz_1e21_V_per_m2": 4.24, "asymmetry": 0.06}, "Y4": {"Vzz_1e21_V_per_m2": -7.31, "asymmetry": 0.87}, "O1": {"Vzz_1e21_V_per_m2": -0.96, "asymmetry": 0.35, "Vzz_axis": "along a", "isotope": "17O", "quadrupole_coupling_size_MHz": 0.591, "highest_NQR_line_MHz": 0.173}, "O2": {"Vzz_1e21_V_per_m2": -0.7, "asymmetry": 0.2, "Vzz_axis": "towards a neighbouring Y", "isotope": "17O", "quadrupole_coupling_size_MHz": 0.436, "highest_NQR_line_MHz": 0.13}, "O3": {"Vzz_1e21_V_per_m2": -1.64, "asymmetry": 0.29, "Vzz_axis": "towards a neighbouring Y", "isotope": "17O", "quadrupole_coupling_size_MHz": 1.02, "highest_NQR_line_MHz": 0.3}, "O4": {"Vzz_1e21_V_per_m2": -1.73, "asymmetry": 0.95, "Vzz_axis": "towards a neighbouring Y", "isotope": "17O", "quadrupole_coupling_size_MHz": 1.07, "highest_NQR_line_MHz": 0.286}, "O5": {"Vzz_1e21_V_per_m2": 1.44, "asymmetry": 0.9, "Vzz_axis": "along b", "isotope": "17O", "quadrupole_coupling_size_MHz": 0.89, "highest_NQR_line_MHz": 0.239}, "O6": {"Vzz_1e21_V_per_m2": -1.06, "asymmetry": 0.67, "Vzz_axis": "along b (towards a neighbouring Y)", "isotope": "17O", "quadrupole_coupling_size_MHz": 0.658, "highest_NQR_line_MHz": 0.184}, "O7": {"Vzz_1e21_V_per_m2": -0.47, "asymmetry": 0.04, "Vzz_axis": "at 85° to its shortest bond (to Y)", "isotope": "17O", "quadrupole_coupling_size_MHz": 0.29, "highest_NQR_line_MHz": 0.087}, "O8": {"Vzz_1e21_V_per_m2": 2.86, "asymmetry": 0.09, "Vzz_axis": "at 89° to its shortest bond (to Y)", "isotope": "17O", "quadrupole_coupling_size_MHz": 1.77, "highest_NQR_line_MHz": 0.529}}}, "structure": {"cell": {"a": 3.445, "b": 12.111, "c": 10.337}, "sites": [["Ra", "2a", 0, 0.0995, 0], ["Sr", "2b", 0.5, 0.3986, 0.493], ["Y", "2a", 0, 0.146, 0.6704], ["Y", "2a", 0, 0.3641, 0.1701], ["Y", "2b", 0.5, 0.1464, 0.3261], ["Y", "2b", 0.5, 0.3675, 0.8195], ["O", "2a", 0, 0.0347, 0.2664], ["O", "2a", 0, 0.2749, 0.3694], ["O", "2a", 0, 0.3321, 0.6689], ["O", "2a", 0, 0.4224, 0.9567], ["O", "2b", 0.5, 0.0961, 0.5374], ["O", "2b", 0.5, 0.1825, 0.813], ["O", "2b", 0.5, 0.2374, 0.1325], ["O", "2b", 0.5, 0.4666, 0.2312]], "relaxed_in": "r²SCAN", "starting_structure": "a guess, made by putting other elements into another crystal's structure, with its cell estimated from like compounds, by learned potentials and a fit to DFT's volumes"}, "ground_state": {"method": "r²SCAN", "program": "dft", "energy_above_hull_meV_per_atom": 12, "magnetic_order": "none"}, "notes_on_the_results": {"notes": ["By Löwdin's projections, O3's p orbital along the axis of Vzz holds 1.69 electrons, and the two across it 1.66 each on average; O4's p orbital along the axis of Vzz holds 1.69 electrons, and the two across it 1.67 each on average; O8's p orbital along the axis of Vzz holds 1.65 electrons, and the two across it 1.68 each on average. These counts move charge from anions to cations, so they compare only between sites with like neighbours, and to about 0.03 electron. In our tests an imbalance of under 0.2 electron followed the gradient poorly.", "Where the asymmetry is near 1, Vzz's sign and axis say little."]}, "run_times": {"this_property": ["r²SCAN single point with electric field gradients (28 atoms, 108 k-points): 24 s on 16 vCPUs (Intel Xeon).", "r²SCAN single point (28 atoms, 108 k-points): 41 s on 16 vCPUs (Intel Xeon).", "Together these used 17 vCPU-minutes."]}}